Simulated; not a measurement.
{"formula": "Zr2FePtSb2", "space_group": "I-42d", "property": "electronic permittivity and Born charges", "method": {"name": "HSE06 perturbation theory, with the ions held, on the structure from r²SCAN", "program": "dft", "known_error": "In our tests of HSE06 on 19 crystals without moments, the electronic permittivity was typically 2% from the measured one, and at worst 35% too low."}, "notes": ["The indices and the reflectance, at normal incidence, hold well below the gap and above the vibrations, and the polarisability is by Clausius and Mossotti's relation. A single permittivity is a mean over directions, and the single index and the reflectance follow from the mean electronic permittivity. The principal indices are listed lowest first, and the birefringence is their spread.", "Tensors have x along a and y in the plane of a and b, and a Born tensor is that of the atom at its site's listed position, with a row for each direction of the field.", "The structure's stability wasn't tested in HSE06.", "The values leave out spin–orbit coupling.", "The remaining notes are on the crystal's structure and ground state.", "The gap in r²SCAN is typically 20 to 30% too narrow, by our tests."], "caution": "Some of these results are doubtful; see the notes after them.", "values": {"electronic_permittivity": 16.4, "refractive_index": 4.05, "principal_refractive_indices": [4.039, 4.062, 4.062], "birefringence": 0.023, "reflectance_below_the_gap": 0.365, "electronic_polarisability_Å3_per_formula_unit": 24.2, "electronic_permittivity_tensor": [[16.5, 0, 0], [0, 16.5, 0], [0, 0, 16.3]], "born_charges_e": [{"site": "Zr", "mean": 3.08, "tensor": [[3.0, 0, 0], [0, 3.16, 0.83], [0, 0.8, 3.1]]}, {"site": "Fe", "mean": -6.69, "tensor": [[-6.67, 0.62, 0], [-0.62, -6.67, 0], [0, 0, -6.73]]}, {"site": "Pt", "mean": -3.68, "tensor": [[-3.66, -0.31, 0], [0.31, -3.66, 0], [0, 0, -3.72]]}, {"site": "Sb", "mean": 2.1, "tensor": [[2.15, 0, 0], [0, 2.03, 0.22], [0, 0.32, 2.13]]}]}, "structure": {"cell": {"a": 6.256, "c": 12.384}, "sites": [["Zr", "8d", 0.2398, 0.25, 0.125], ["Fe", "4a", 0, 0, 0], ["Pt", "4b", 0, 0, 0.5], ["Sb", "8d", 0.7682, 0.25, 0.125]], "relaxed_in": "r²SCAN", "starting_structure": "a calculated one from the Open Quantum Materials Database"}, "ground_state": {"method": "r²SCAN", "program": "dft", "energy_above_hull_meV_per_atom": 0, "magnetic_order": "none"}, "notes_on_the_results": {"notes": ["Those differ slightly, which adds to the error of any difference between the runs, and can by itself fail a check.", "The field's k-mesh was a little too coarse. So HSE06's response is corrected by two thirds of the change that r²SCAN shows from that mesh to a converged one, since HSE06's electronic permittivity changed by about that share in our tests. Uncorrected, the mean electronic permittivity is 15.95.", "Where the gap without exact exchange is narrow or closed, as it is here, HSE06's electronic permittivity can be far off."]}, "run_times": {"this_property": ["HSE06 single point (12 atoms, 32 k-points): 22 s on 16 vCPUs (AMD EPYC).", "HSE06 DFPT permittivity and Born charges with their ground state (12 atoms, 32 k-points): 21 min on 16 vCPUs (AMD EPYC).", "r²SCAN DFPT permittivity and Born charges with their ground state (12 atoms, 32 k-points): 4.6 min on 4 vCPUs (AMD EPYC).", "r²SCAN DFPT permittivity and Born charges with their ground state (12 atoms, 5×5×5 k-mesh, further k-points of its own for the field's response): 26 s on 16 vCPUs (AMD EPYC).", "Together these used 6.2 vCPU-hours."]}}